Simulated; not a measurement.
{"formula": "MgZnW2N4", "space_group": "P-3m1", "property": "effective masses", "method": {"name": "r²SCAN without spin–orbit coupling or phonons, as the bare bands' conductivity masses, averaged over each edge's carriers at 300 K", "program": "The DFT code and BoltzTraP2 26.3.1", "known_error": "In our tests against HSE06 with spin–orbit coupling, r²SCAN's mean masses were 8% off for the electrons of 12 semiconductors and 13% off for the holes of nine, which were mostly too light."}, "notes": ["A carrier's mass is the harmonic mean over directions.", "The distance to the next band is the least at one k-point, among the states within 0.1 eV of the edge.", "Spin–orbit coupling on its heavy atoms can change the masses markedly.", "Coordinates of k are in the reciprocal axes of the conventional cell."], "values": {"electron_mass_mₑ": 0.59, "electron_masses_by_direction_mₑ": {"in the ab plane": 0.63, "along c": 0.52}, "electron_density_of_states_mass_mₑ": 1.9, "effective_density_of_conduction_states_at_300_K_per_cm3": 6.6e+19, "conduction_bottom_at": "near k = (0.15, 0.15, 0)", "distance_to_the_next_conduction_band_eV": 1.23, "hole_mass_mₑ": 0.5, "hole_masses_by_direction_mₑ": {"in the ab plane": 0.41, "along c": 0.85}, "hole_density_of_states_mass_mₑ": 0.51, "effective_density_of_valence_states_at_300_K_per_cm3": 9.2e+18, "valence_top_at": "Γ", "distance_to_the_next_valence_band_eV": 0.95}, "structure": {"cell": {"a": 2.907, "c": 10.664}, "sites": [["Mg", "1a", 0, 0, 0], ["Zn", "1b", 0, 0, 0.5], ["W", "2d", "1/3", "2/3", 0.2475], ["N", "2d", "1/3", "2/3", 0.6306], ["N", "2d", "1/3", "2/3", 0.874]], "relaxed_in": "r²SCAN", "starting_structure": "a calculated one from the Open Quantum Materials Database"}, "ground_state": {"method": "r²SCAN", "program": "dft", "energy_above_hull_meV_per_atom": 17, "magnetic_order": "none"}, "notes_on_the_results": {"notes": ["The remaining notes are on the crystal's structure and ground state.", "At its size, the gap in r²SCAN is typically 20 to 40% too narrow, by our tests, and can be under half the real one."]}, "run_times": {"this_property": ["r²SCAN single point with band energies, 6 runs (8 atoms, 324 k-points): from 6 s (bands at 1 k-point) to 18 s (bands at 253 k-points) on 4 vCPUs (AMD EPYC), summing to 72 s.", "BoltzTraP2, band interpolation and Boltzmann transport (8 atoms, 4 bands, 555 irreducible k-points): 14 s on 4 vCPUs (AMD EPYC).", "Together these used 5.7 vCPU-minutes."]}}